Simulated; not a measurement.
{"formula": "CuScOS", "space_group": "R-3m", "property": "phonon spectrum", "method": {"name": "harmonic phonons by finite displacements in r²SCAN", "program": "The DFT code for the forces and phonopy 4.13 for the interpolation, with our own scripts for the force constants and sums", "known_error": "In our tests of r²SCAN on insulators without moments, the highest optical frequency at Γ, without any longitudinal shift, was typically 1.3% from the measured one (91 crystals) and the entropy at 298 K 1.2% (62), with nine in ten within about 6 and 4%, but one soft polar mode was 30% too low."}, "notes": ["The force constants are from frozen waves at 4 distinct wavevectors, on a superlattice that is at least 7 Å across.", "The LO–TO splitting is from Born charges and ε∞ found by perturbation theory with r²SCAN.", "The optical frequencies at Γ are without the shift of the longitudinal modes.", "On a superlattice under 10 Å across the displacements may be off by 5% or more, since it has few of the long waves on which they rest.", "The sums over the modes are given whether or not the crystal survives to each temperature, and leave out anharmonicity and thermal expansion.", "An instability between the calculated wavevectors could be missed, as could a weak one to a uniform strain.", "The Debye temperature is that of a Debye spectrum with the same mean frequency, and can lie far from the usual one, which rests on the sound waves.", "The dispersion's lines are in the reciprocal axes of the conventional cell, and run from Γ up to the wave that doubles the primitive cell. A point with * is interpolated, which is least sure for the lowest branches, and can make a real mode imaginary. At ζ = 0 the longitudinal modes have their shift for that direction. On a superlattice under 10 Å across, a low mode with * can be off by half or more, as one was in our test of HfVGe.", "Wavevectors q are in the reciprocal axes of the conventional cell.", "The remaining notes are on the crystal's structure and ground state.", "r²SCAN puts Cu's and Ag's filled d levels too high, so such a compound's gap is typically 0.6 to 1.1 eV too narrow, and can close."], "values": {"has_imaginary_modes": false, "highest_frequency_cm-1": 641, "optical_frequencies_at_gamma_cm-1": [104, 104, 116, 116, 144, 144, 181, 181, 217, 217, 245, 245, 248, 274, 365, 365, 383, 436, 436, 511, 514], "highest_longitudinal_frequency_at_gamma_cm-1": 641, "frequencies_at_zone_boundary_cm-1": {"q = (0, 0, 3/2)": [62, 62, 65, 65, 93, 122, 131, 131, 145, 176, 176, 218, 218, 239, 246, 246, 334, 366, 366, 377, 435, 435, 510, 641], "q = (0, 1/2, 1)": [63, 70, 93, 118, 134, 139, 150, 185, 204, 206, 247, 248, 271, 280, 289, 303, 308, 329, 330, 393, 415, 457, 525, 548], "q = (1/2, 0, 1/2)": [63, 70, 92, 117, 133, 139, 152, 186, 204, 205, 238, 253, 258, 273, 298, 310, 312, 325, 334, 391, 417, 457, 524, 550]}, "dispersion_cm-1": {"(ζ, 0, 0)": {"ζ = 0": [0, 0, 0, 104, 108, 116, 116, 144, 144, 181, 181, 217, 244, 245, 245, 248, 274, 365, 383, 436, 436, 481, 511, 514], "ζ = 3/8*": [63, 72, 96, 116, 130, 134, 142, 163, 202, 220, 238, 248, 263, 270, 285, 305, 315, 317, 324, 384, 427, 455, 523, 553], "ζ = 3/4*": [62, 73, 90, 114, 123, 125, 130, 148, 185, 195, 233, 240, 259, 262, 273, 282, 295, 315, 337, 391, 442, 447, 531, 550], "ζ = 9/8*": [56, 57, 81, 87, 110, 127, 129, 137, 144, 182, 209, 223, 234, 238, 250, 264, 306, 337, 358, 422, 435, 439, 526, 575], "ζ = 3/2": [63, 70, 93, 118, 134, 139, 150, 185, 204, 206, 247, 248, 271, 280, 289, 303, 308, 329, 330, 393, 415, 457, 525, 548]}, "(ζ, ζ, 0)": {"ζ = 0": [0, 0, 0, 104, 108, 116, 116, 144, 144, 181, 181, 217, 244, 245, 245, 248, 274, 365, 383, 436, 436, 481, 511, 514], "ζ = 1/6*": [66, 74, 97, 111, 124, 128, 140, 155, 189, 204, 239, 247, 267, 273, 279, 285, 294, 310, 341, 386, 415, 465, 527, 548], "ζ = 1/4*": [66, 78, 88, 129, 130, 134, 165, 186, 194, 244, 244, 262, 271, 285, 292, 294, 312, 312, 341, 374, 391, 484, 525, 536], "ζ = 1/3*": [73, 74, 82, 133, 133, 135, 180, 181, 215, 261, 267, 269, 275, 278, 290, 302, 304, 312, 350, 371, 372, 503, 520, 521], "ζ = 1/2": [63, 70, 93, 118, 134, 139, 150, 185, 204, 206, 247, 248, 271, 280, 289, 303, 308, 329, 330, 393, 415, 457, 525, 548]}, "(0, 0, ζ)": {"ζ = 0": [0, 0, 0, 104, 104, 116, 116, 144, 145, 181, 181, 217, 217, 245, 245, 274, 304, 365, 365, 383, 436, 436, 511, 641], "ζ = 3/8*": [17, 17, 29, 99, 99, 120, 120, 142, 145, 180, 180, 217, 217, 245, 245, 266, 310, 365, 365, 382, 436, 436, 511, 641], "ζ = 3/4*": [33, 33, 57, 89, 89, 126, 126, 137, 145, 179, 179, 217, 217, 245, 245, 253, 322, 365, 365, 380, 436, 436, 511, 641], "ζ = 9/8*": [49, 49, 77, 77, 81, 129, 130, 130, 145, 177, 177, 217, 217, 243, 246, 246, 331, 366, 366, 378, 435, 435, 510, 641], "ζ = 3/2": [62, 62, 65, 65, 93, 122, 131, 131, 145, 176, 176, 218, 218, 239, 246, 246, 334, 366, 366, 377, 435, 435, 510, 641]}}, "density_of_states": {"bin_width_cm-1": 40, "percent_of_modes": [0, 8, 7, 15, 6, 7, 16, 14, 6, 5, 4, 3, 1, 8, 0, 0]}, "mean_frequency_cm-1": 259, "mean_frequency_by_element_cm-1": {"Cu": 122, "Sc": 241, "O": 411, "S": 260}, "debye_temperature_of_the_mean_frequency_K": 496, "widest_gap_cm-1": 7, "branch_groups": [{"branches": 22, "range_cm-1": [0, 503], "kinetic_energy_percent": {"Cu": 27, "S": 27, "Sc": 27, "O": 19}}, {"branches": 2, "range_cm-1": [510, 641], "kinetic_energy_percent": {"O": 92}}], "zero_point_energy_meV_per_atom": 48.1, "vibrational_free_energy_meV_per_atom": {"50 K": 48, "100 K": 46, "200 K": 33, "298 K": 11, "600 K": -96, "1000 K": -295}, "vibrational_entropy_J_per_K_mol_atoms": {"50 K": 2.0, "100 K": 7.0, "200 K": 17.3, "298 K": 25.3, "600 K": 41.3, "1000 K": 53.8}, "isochoric_heat_capacity_J_per_K_mol_atoms": {"50 K": 4.3, "100 K": 10.8, "200 K": 18.5, "298 K": 21.5, "600 K": 24.0, "1000 K": 24.6}, "isochoric_specific_heat_at_298_K_J_per_g_K": 0.549, "mean_on_site_force_constant_N_per_m": {"Cu": 69, "Sc": 177, "O": 173, "S": 137}, "rms_displacement_along_one_axis_at_298_K_Å": {"Cu": 0.113, "Sc": 0.072, "O": 0.076, "S": 0.081}, "rms_displacement_along_one_axis_at_0_K_Å": {"Cu": 0.051, "Sc": 0.043, "O": 0.055, "S": 0.049}, "rms_displacement_by_axis_at_298_K_Å": {"Cu": {"c": 0.117, "perpendicular to c": 0.111}, "Sc": {"c": 0.072, "perpendicular to c": 0.072}, "O": {"c": 0.072, "perpendicular to c": 0.079}, "S": {"c": 0.076, "perpendicular to c": 0.084}}}, "structure": {"cell": {"a": 3.626, "c": 28.661}, "sites": [["Cu", "6c", 0, 0, 0.1919], ["Sc", "6c", 0, 0, 0.3786], ["O", "6c", 0, 0, 0.3056], ["S", "6c", 0, 0, 0.1074]], "relaxed_in": "r²SCAN", "starting_structure": "a calculated one from the Alexandria database"}, "ground_state": {"method": "r²SCAN", "program": "dft", "energy_above_hull_meV_per_atom": 50, "magnetic_order": "none"}, "notes_on_the_results": {"notes": ["The zone's boundary is listed only where a wave doubles the cell. The softest mode there has 78% of its kinetic energy on Cu and 21% on S, and moves the atoms mostly perpendicular to c. Cu moves furthest."]}, "run_times": {"this_property": ["r²SCAN single point (8 atoms, 392 k-points): 10 s on 4 vCPUs (AMD EPYC).", "r²SCAN single point, 28 runs: from 12 s (8 atoms, 392 k-points) to 29 s (16 atoms, 196 k-points) on 16 vCPUs (AMD EPYC), summing to 9.3 min.", "r²SCAN DFPT permittivity and Born charges with their ground state (8 atoms, 169 k-points, further k-points of its own for the field's response): 26 s on 16 vCPUs (AMD EPYC).", "phonopy, phonon spectrum and thermal properties from given force constants (8 atoms): 3 s on 4 vCPUs (Intel Xeon).", "phonopy, phonon density of states from given force constants (8 atoms): 2 s on 4 vCPUs (Intel Xeon).", "phonopy, phonon dispersion from given force constants (8 atoms): 2 s on 4 vCPUs (Intel Xeon).", "Together these used 2.6 vCPU-hours."]}}